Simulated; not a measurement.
{"material": "amorphous Ta₅₉Hf₄₁ oxide", "nominal_atomic_percent": {"Hf": 12.44, "O": 69.65, "Ta": 17.91}, "how_its_cells_were_made": "The learned potential PET-MAD-S 1.6 cooled 6 melts of about 100 atoms (starting temperature 4300 to 4500 K) at 95 to 99 K/ps, with its pressure corrected to DFT's, to 45% of their starting temperature, and then to 300 K in a few ps. VASP, in r²SCAN+rVV10 without spin, then relaxed each glass's atoms and volume at 0 K. Springs kept the hot anions from pairing. So fast a quench leaves more disorder than a real glass has, and the composition may really crystallise or unmix.", "cell": "Number 5 of 6. One cell's values scatter about the glass's.", "atoms_in_the_cell": {"Hf": 12, "O": 69, "Ta": 18}, "structure": {"method": "A learned potential's quench, last relaxed in r²SCAN+rVV10 by our DFT code.", "cubic_cell_side_angstrom": 10.949, "positions_angstrom": {"Hf": [[3.58, 2.58, 7.4], [2.11, 4.93, 10.21], [8.42, 4.8, 4.02], [9.36, 8.43, 4.97], [6.7, 6.58, 9.44], [9.94, 7.31, 10.15], [3.4, 10.46, 9.91], [9.57, 1.05, 2.7], [8.51, 9.58, 8.12], [6.6, 0.91, 5.29], [4.93, 3.15, 10.43], [10.35, 4.12, 0.79]], "O": [[10.79, 1.89, 6.63], [1.4, 7.95, 6.53], [2.43, 2.68, 5.78], [6.16, 6.89, 0.45], [2.16, 6.24, 8.66], [2.54, 1.64, 3.14], [0.3, 5.92, 10.72], [7.91, 8.3, 6.52], [9.03, 7.57, 1.03], [4.34, 1.35, 9.15], [0.86, 10.55, 5.49], [0.73, 4.23, 7.32], [6.83, 5.98, 2.71], [5.51, 10.48, 10.19], [7.98, 8.11, 9.38], [6.93, 4.31, 5.24], [6.11, 1.59, 0.53], [0.57, 3.52, 9.99], [0.3, 10.86, 2.14], [3.41, 3.72, 9.17], [8.46, 1.46, 4.66], [9.84, 3.85, 4.97], [8.57, 5.69, 9.98], [9.15, 10.82, 0.81], [10.15, 9.33, 9.57], [8.66, 3.3, 10.92], [9.54, 10.29, 4.15], [10.58, 0.86, 9.62], [1.91, 1.78, 8.22], [0.19, 8.0, 4.02], [4.1, 7.36, 2.22], [2.41, 9.61, 2.63], [1.57, 6.65, 2.31], [6.2, 9.8, 7.75], [5.92, 6.83, 5.23], [3.83, 5.39, 0.27], [3.6, 2.63, 0.92], [6.18, 9.98, 5.01], [3.33, 8.71, 10.86], [6.65, 9.33, 1.31], [9.42, 6.39, 4.74], [6.66, 2.43, 8.99], [10.34, 6.86, 8.12], [0.68, 8.62, 0.53], [3.13, 10.58, 4.87], [1.52, 4.24, 1.16], [5.65, 2.02, 3.86], [5.83, 3.94, 1.3], [2.8, 10.12, 8.07], [8.04, 0.46, 6.9], [0.09, 1.49, 4.22], [7.49, 0.74, 2.28], [7.8, 0.08, 9.52], [5.68, 7.05, 7.75], [8.13, 3.24, 2.72], [7.94, 8.31, 3.56], [9.33, 3.16, 8.24], [1.05, 5.61, 5.39], [7.42, 5.2, 7.77], [6.11, 4.66, 9.82], [1.23, 4.04, 3.65], [9.97, 5.29, 2.47], [1.81, 0.12, 10.84], [9.93, 9.72, 6.69], [4.03, 8.56, 6.19], [5.32, 1.39, 6.83], [10.52, 2.41, 1.67], [3.96, 4.63, 2.97], [4.55, 4.31, 6.82]], "Ta": [[7.45, 7.68, 1.91], [0.32, 6.17, 3.65], [2.43, 8.2, 1.51], [5.92, 8.49, 6.19], [6.11, 0.6, 8.55], [0.69, 3.47, 5.46], [9.84, 0.49, 5.72], [4.99, 5.79, 1.74], [0.17, 2.3, 8.6], [6.01, 5.37, 6.49], [2.42, 9.54, 6.34], [7.17, 10.87, 0.46], [1.61, 0.15, 3.72], [0.91, 6.26, 7.32], [6.52, 2.46, 2.29], [0.03, 10.42, 0.09], [2.66, 3.4, 2.39], [8.0, 3.87, 9.28]]}}, "density": {"method": "The volume that VASP's r²SCAN+rVV10 gave after the learned potential's quench.", "known_error": "It was 4% from the measured density (root mean square) in 45 oxide glasses and dense films.", "g_per_cm3": 8.23}, "thermal_conductivity": {"method": "Calculated by the harmonic theory of Allen and Feldman, in r²SCAN+rVV10 without spin, by our plane-wave PAW DFT code. That relaxed the cell's atoms again at its volume, to 0.003 eV/Å, and found its force constants by perturbation theory, at 500 eV and Γ. They were interpolated to 4×4×4 wavevectors, with the long-ranged forces of the Born charges. A mode's diffusivity sums its couplings to the others by the heat flux, and we gave that sum's delta function a Gaussian's standard deviation of 1.1 meV, which is four spacings of the lower half of the modes. The modes have Bose–Einstein statistics, and the structure is frozen at every temperature. Anharmonicity, the long free paths of sound waves, any electrons' heat and a film's interfaces are left out.", "known_error": "It usually reads low, and it failed its check on films. For about 55 bulk oxide glasses at room temperature, it gave a median 0.8 of the measured value, and 0.65 to 1.1 for eight in ten. About a quarter of those were measured as diffusivities, which we multiplied by our own heat capacities. For 19 oxide and nitride films the median was 0.8 too, but that range was 0.5 to 1.6, and it predicted the changes between one laboratory's films no better than assuming none. In–Zn and In–Ga–Zn oxides read 0.45 to 0.75, and no oxide of Hf or Zr could be checked. Other temperatures are nearly unchecked, and the cold values can be much lower still, as Si₃N₄'s was at 100 K.", "at_300_k_w_per_m_k": 0.712, "along_x_y_and_z_at_300_k_w_per_m_k": [0.686, 0.726, 0.725], "by_temperature_w_per_m_k": {"100 K": 0.36, "150 K": 0.487, "200 K": 0.584, "250 K": 0.657, "300 K": 0.712, "400 K": 0.785, "500 K": 0.827, "600 K": 0.853}}, "dielectric_response": {"method": "Perturbation theory in r²SCAN+rVV10 by our DFT code, on a shifted 2×2×2 mesh, with the ions' part from the harmonic modes at Γ. One soft mode can dominate that part in a cell.", "known_error": "These weren't themselves checked against measurements. In 356 oxide cells both constants were a median 2% above those of a method in VASP, whose static constant erred by about 25% against measured oxides. That one was 1.6 to 1.8 times too high for five of nine films with much La or Zr, and only 0.4 to 0.6 of the four highest measured constants, those of Nb₂O₅, SrTa₂O₆, LaLuO₃ and a bismuth borate.", "electronic_dielectric_constant": 4.34, "static_dielectric_constant": 19.3, "mean_born_charges_e": {"Hf": 5.26, "O": -2.49, "Ta": 6.02}}, "run_times": ["r²SCAN+rVV10 relaxation, perturbation theory with a field and Allen–Feldman sums in our DFT code (99 atoms): 713 s on 16 vCPUs (AMD EPYC)."]}